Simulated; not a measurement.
{"formula": "Li4PbRhO6", "space_group": "C2", "property": "relaxed structure and formation energy", "method": {"name": "r²SCAN", "program": "our DFT code", "known_error": "On oxides and halides in our tests, it missed measured formation enthalpies by 0.07 eV per atom and volumes by 1% on average. Its competing phases and elements may have used any of our builds. Put on one zero, their energies agreed within 0.13 meV per atom in nine of ten, but about one magnetic run in fifty ended in another state."}, "notes": ["A learned potential took the relaxation's first steps, and DFT finished it. No distortion of lower symmetry was looked for, except any that an order of spins or orbitals brings, so the crystal may be unstable against one.", "The values with spin–orbit coupling rest on a further run, with no atom moved and the spins started along c. All the others leave it out. In our tests on six compounds, our DFT code and VASP differed by 0.01 eV per atom on average in the coupling's effect on the formation energy.", "The hull is built from a list of measured and predicted phases of these elements, in the same method. Most of those were relaxed by a learned potential and then loosely by DFT, which in a few left the potential's cell as it was.", "In our tests the cohesive energies of 22 transition metals missed by 0.4 eV per atom on average, and a compound carries its elements' errors in proportion.", "Without spin–orbit coupling, which lowers free atoms of Tl, Pb, Bi and Po, the cohesive energy is too high.", "A label such as Li1 counts that element's sites, in the structure's order.", "The formation energy is relative to bcc Li, fcc Pb, fcc Rh and O₂ molecules.", "Our list of phases has no other structure of this formula, so none was compared.", "The magnetic orders were compared without spin–orbit coupling, which is strong on Rh, and can change which is lowest.", "r²SCAN can choose the wrong magnetic order, or give one to a crystal that really has none."], "caution": "Some of these results are doubtful; see the notes after them.", "values": {"formation_energy_eV_per_atom": -1.577, "energy_above_hull_meV_per_atom": 8, "cohesive_energy_eV_per_atom": 4.21, "band_gap_eV": 0.08, "gap_is_direct": false, "least_direct_gap_eV": 0.12, "density_g_per_cm3": 5.94, "volume_Å3_per_atom": 10.1, "magnetic_order": "ferromagnetic", "kind_of_order_is_decided_in_this_method": false, "net_moment_μB_per_formula_unit": 1.0, "formation_energy_with_spin_orbit_eV_per_atom": -1.557, "band_gap_with_spin_orbit_eV": 0.07, "dimensions_of_bonding": 3, "is_polar": true, "nearest_neighbours_Å": {"Rh–O": 1.96, "Li–O": 1.99, "Pb–O": 2.18}, "neighbours": {"Li1": "6 O (2 at 2.06, 2 at 2.08 and 2 at 2.46 Å) [LiO₆ octahedron, uneven bonds, angles 84 to 95°]", "Li2": "6 O (2 at 1.99, 2 at 2.08 and 2 at 2.64 Å) [LiO₆ octahedron, uneven bonds, angles 78 to 102°]", "Li3 and Li4": "6 O at 2.04 to 2.33 Å [LiO₆ octahedron, uneven bonds, angles 76 to 108°]", "Pb": "6 O (2 at 2.18 and 4 at 2.19 Å) [PbO₆ octahedron, angles 80 to 96°]", "Rh": "6 O (2 at 1.96, 2 at 2.02 and 2 at 2.03 Å) [RhO₆ octahedron]", "O1 and O3": "1 Rh at 1.96 to 2.02 Å, 4 Li (3 at 2.04 to 2.33 and 1 at 2.46 to 2.64 Å) and 1 Pb at 2.19 Å", "O2": "4 Li at 1.99 to 2.22 Å, 1 Rh at 2.03 Å and 1 Pb at 2.18 Å"}, "shortest_distances_of_other_pairs_Å": {"Li–Li": 2.66, "Li–Rh": 2.86, "Li–Pb": 3.07, "Pb–Rh": 3.08}, "lowest_mixture_of_other_formulas": [{"formula": "Li2PbO3", "space_group": "C2/c", "share_of_atoms": 0.5, "formation_energy_eV_per_atom": -1.583, "structure_is_from": "the Materials Project"}, {"formula": "Li2RhO3", "space_group": "C2/m", "share_of_atoms": 0.5, "formation_energy_eV_per_atom": -1.586, "structure_is_from": "the Materials Project"}], "energy_above_that_mixture_meV_per_atom": 8}, "structure": {"cell": {"a": 5.322, "b": 9.347, "c": 5.134, "beta": 108.28}, "sites": [["Li", "2a", 0, 0, 0], ["Li", "2a", 0, 0.2841, 0], ["Li", "2a", 0, 0.6765, 0], ["Li", "2b", 0, 0.8122, 0.5], ["Pb", "2b", 0, 0.4838, 0.5], ["Rh", "2b", 0, 0.1499, 0.5], ["O", "4c", 0.2217, 0.0031, 0.7345], ["O", "4c", 0.2413, 0.1499, 0.2612], ["O", "4c", 0.2253, 0.305, 0.7356]], "relaxed_in": "r²SCAN", "before_relaxation": {"source": "a calculated one from the Open Quantum Materials Database", "space_group": "C2", "cell": {"a": 5.323, "b": 9.266, "c": 5.175, "beta": 109.62}, "sites": [["Li", "2a", 0, 0, 0], ["Li", "2a", 0, 0.3103, 0], ["Li", "2a", 0, 0.6774, 0], ["Li", "2b", 0, 0.8318, 0.5], ["Pb", "2b", 0, 0.4966, 0.5], ["Rh", "2b", 0, 0.1647, 0.5], ["O", "4c", 0.2304, 0.011, 0.7422], ["O", "4c", 0.2333, 0.1662, 0.2632], ["O", "4c", 0.236, 0.319, 0.7443]]}}, "notes_on_the_results": {"notes": ["Through their 6 O, Li1 to Li3 each share edges with 8 Li, 2 Pb and 2 Rh, and corners with 2 Li (Li–O–Li 172 to 175°), 2 Pb and 2 Rh. Through its 6 O, Li4 shares edges with 6 Li, 3 Pb and 3 Rh, and corners with 6 Li (Li–O–Li 172 to 175°). Through its 6 O, Pb shares edges with 9 Li and 3 Rh, and corners with 6 Li. Through its 6 O, Rh shares edges with 9 Li and 3 Pb, and corners with 6 Li.", "The magnetic order is undecided, since the lowest states are too close to rank with confidence.", "The gap depends on the order: in r²SCAN and on the same k-points, another state, with opposed spins and no net moment, has a gap that is 0.14 eV wider.", "The band gap is indirect, from the zone-boundary point k = (0, 1, 0) to a point near k = (0.42, 0, −0.48). Both edges of the gap belong to the minority spin. The least direct gap within one spin lies at a point near k = (0.42, 0, −0.51). Here k is in the reciprocal axes of the conventional cell.", "Spin–orbit coupling changes the gap by at most a third, and on average narrows the direct gaps by under a third of the least one, so the bands are taken not to be inverted by it.", "Without a U, the gap in r²SCAN of a compound with moments on an open d shell can be several times too narrow."]}, "run_times": {"relaxation_and_ground_state": ["The learned potential PET-MAD, first guess at the structure, which DFT may not use (12 atoms): 15 s on 4 vCPUs (AMD EPYC).", "Our DFT code, r²SCAN single point, 6 runs (12 atoms): from 10 s (96 k-points, light settings) to 34 s (80 k-points, spin-polarised) on 4 vCPUs (Intel Xeon), summing to 2.2 min.", "Our DFT code, r²SCAN single point, 10 runs (spin-polarised): from 4 s (24 atoms, 48 k-points, light settings) to 2.1 min (48 atoms, 96 k-points) on 16 vCPUs, summing to 5.2 min.", "Our DFT code, r²SCAN relaxation (12 atoms, 288 k-points, spin-polarised, 11 steps): 67 s on 16 vCPUs (Intel Xeon).", "Our DFT code, r²SCAN single point with band energies, 3 runs (12 atoms, 384 k-points, spin-polarised): from 25 s (bands at 35 k-points) to 40 s (bands at 278 k-points) on 16 vCPUs (Intel Xeon), summing to 92 s.", "Our DFT code, r²SCAN single point with band energies (12 atoms, 96 k-points, bands at 17 k-points, spin-polarised): 29 s on 4 vCPUs (Intel Xeon).", "Our DFT code, r²SCAN+SOC single point with band energies, 2 runs (12 atoms, 96 k-points): 11 s (with a search for the band edges over many further k-points) and 25 s (bands at 17 k-points) on 16 vCPUs.", "Together these used 2.5 vCPU-hours."]}}